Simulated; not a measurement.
{"material": "TiN on GaN(10-10)", "family": "contacts to nitride semiconductors", "design": {"semiconductor": "GaN", "face": "(10-10)", "contact": "TiN"}, "name": "TiN on GaN(10-10)", "semiconductor": "GaN", "semiconductor_face": "(10-10)", "contact": "TiN", "contact_structure": "rock salt", "contact_space_group": "Fm-3m", "spin": "none, so any magnetic order is left out", "terminating_element": null, "segregated_element": null, "method": "Periodic cells of alternating semiconductor and contact, each with two interfaces and its own orientation of the contact, which takes the strain. The learned potential PET-MAD chose each cell's endings and arrangement. Our DFT code then relaxed all but the semiconductor's middle in r²SCAN (PAW, 480 eV). A barrier joins r²SCAN's Fermi level to the bulk's HSE06 band edges through the electrostatic potential in that middle, with spin–orbit coupling in the valence edge. It and the interface energy are means of the cell's two interfaces. The interface energy is against the bulk semiconductor and the strained contact, whose strain energy is the learned potential's, at the chemical potentials given, and against the pure element for any added atoms. A relaxation has settled once its forces are under 0.12 eV/Å and the next step promises under 0.03 eV, or once they are under 0.35 eV/Å and two steps have gained under 0.03 eV.", "check_against_measurements": {"summary": "This method failed its comparison with measurements on such contacts. Against published electron barriers of 13 contacts on GaN and AlN, it was 1.16 eV off (root mean square), though studies of n-type and p-type layers differ by more than that among themselves. Within one study, the difference between two contacts was 1.00 eV off, which is worse than the 0.42 eV of predicting none. AlGaN₂, BN, most compounds and interface energies are unchecked. That comparison came before the search was made to favour stoichiometric faces, and a rerun of most of its cases was still worse than predicting none. The calculated gaps of GaN and AlN are 3.15 and 5.61 eV, against a measured 3.43 (Liu et al., MRS Proceedings) and 6.02 (Physical Review B 82, 075208, 2010). So these values are this method's, and aren't known to be a real contact's.", "properties": {}}, "notes": ["with one cell, the barrier is that of the arrangement found, and another search could give a different one", "every interface is clean and at 0 K; the search lets the outer 3 to 4 Å of each crystal mix, which for a reactive metal can take up most or all of the contact, as that may be only 11 Å thick", "the search is short and can miss the lowest arrangement, and the barriers have no image lowering or band bending", "the k-mesh is shifted to leave out the zone's centre, so states at a band's very edge aren't sampled; a negative barrier means that the Fermi level lies in the band, and its size is rough", "VASP supplied the band edges' small steps from the k-mesh to the true extrema, and the spin–orbit shift"], "electron_barrier_eV": 0.71, "hole_barrier_eV": 2.44, "hse06_band_gap_eV": 3.15, "interface_energy_J_per_m2": 1.83, "values_are": "means over the cells", "cells_without_a_result": 0, "barrier_standard_error_eV": 0.35, "barrier_standard_error_is": "from the difference between a cell's two interfaces", "chemical_potentials_against_the_elements_eV": {"Ga": -0.65, "N": -0.65, "Ti": -3.25}, "cells": [{"contact_face": "(111)", "contact_strains_percent": [6.5, 0.2], "area_angstrom2": 33.1, "formula": "Ga33N56Ti20", "electron_barrier_eV": 0.71, "hole_barrier_eV": 2.44, "interface_energy_J_per_m2": 1.83, "rough_electron_barriers_at_the_semiconductors_upper_and_lower_faces_from_the_field_in_its_middle_eV": [0.36, 1.06], "k_mesh": [6, 6, 1], "largest_force_eV_per_angstrom": 0.068, "relaxation_settled": true, "thickest_mixed_layer_angstrom": 0.0, "contact_atoms": 44, "contact_atoms_over_3.6_angstrom_from_the_semiconductors": 27, "structure_from_the_learned_potential": {"lattice_angstrom": [[3.188, 5.194, 0.0], [-3.188, 5.194, 0.0], [-1.586, -2.445, 36.471]], "species": ["N", "N", "N", "N", "Ti", "Ti", "N", "N", "N", "N", "Ti", "Ti", "Ga", "Ga", "N", "N", "N", "N", "Ga", "Ga", "Ga", "Ga", "N", "N", "N", "N", "Ga", "Ga", "Ga", "N", "Ga", "N", "Ga", "N", "Ga", "N", "Ga", "N", "Ga", "N", "Ga", "N", "Ga", "N", "Ga", "N", "Ga", "N", "Ga", "N", "Ga", "N", "Ga", "N", "Ga", "N", "Ga", "N", "Ga", "N", "Ga", "Ga", "N", "N", "N", "N", "Ga", "Ga", "Ga", "Ga", "N", "N", "N", "Ga", "N", "Ga", "Ga", "Ti", "N", "N", "N", "N", "Ti", "Ti", "Ti", "N", "N", "N", "N", "Ti", "Ti", "Ti", "Ti", "N", "N", "N", "N", "Ti", "Ti", "Ti", "Ti", "N", "N", "N", "N", "Ti", "Ti", "Ti", "Ti"], "cartesian_positions_angstrom": [[-0.002, 1.631, -14.688], [-0.002, 6.825, -14.688], [-1.599, 4.432, -14.596], [1.59, 4.432, -14.596], [0.0, 0.085, -13.252], [0.001, 5.281, -13.248], [-0.004, 3.531, -12.437], [-0.004, 8.724, -12.435], [1.592, 5.944, -12.042], [-1.596, 5.944, -12.042], [1.591, 2.698, -11.914], [-1.597, 2.698, -11.914], [-1.594, 5.223, -10.171], [1.594, 5.222, -10.171], [1.593, 3.246, -10.038], [-1.595, 3.246, -10.038], [-0.001, 5.829, -9.23], [-0.001, 0.635, -9.23], [-0.001, 7.783, -9.138], [-0.001, 2.589, -9.138], [-0.0, 5.187, -7.364], [-0.0, 10.381, -7.364], [-0.0, 8.426, -7.332], [-0.0, 3.232, -7.332], [1.594, 5.829, -6.454], [-1.595, 5.829, -6.454], [1.594, 7.785, -6.415], [-1.594, 7.785, -6.415], [1.594, 5.195, -4.596], [1.594, 3.24, -4.596], [-1.594, 5.195, -4.596], [-1.595, 3.24, -4.596], [0.0, 2.599, -3.682], [0.0, 0.642, -3.682], [0.0, 7.792, -3.682], [0.0, 5.836, -3.682], [0.0, 0.002, -1.841], [0.0, 8.433, -1.841], [0.0, 5.196, -1.841], [0.0, 3.239, -1.841], [1.594, 2.599, -0.92], [-1.594, 5.836, -0.92], [-1.594, 2.599, -0.92], [1.594, 5.836, -0.92], [-1.594, 5.196, 0.92], [-1.594, 3.239, 0.92], [1.594, 5.196, 0.92], [1.594, 3.239, 0.92], [0.0, 7.792, 1.841], [0.0, 5.836, 1.841], [0.0, 2.599, 1.841], [0.0, 0.642, 1.841], [0.0, 5.196, 3.682], [0.0, 3.239, 3.682], [0.0, 0.002, 3.682], [0.0, 8.433, 3.682], [-1.594, 2.595, 4.586], [1.594, 5.834, 4.603], [1.595, 2.605, 4.602], [-1.594, 5.845, 4.588], [-1.593, 5.2, 6.396], [1.595, 5.188, 6.422], [-1.594, 3.243, 6.443], [1.595, 3.235, 6.486], [0.012, 0.64, 7.326], [-0.011, 5.834, 7.327], [-0.025, 2.592, 7.365], [0.027, 7.787, 7.365], [-0.03, 5.184, 9.124], [0.034, 10.378, 9.123], [-0.068, 3.23, 9.268], [0.069, 8.425, 9.27], [1.596, 5.804, 9.955], [-1.594, 7.793, 9.978], [-1.592, 5.854, 10.075], [1.596, 7.755, 10.369], [1.6, 4.801, 11.538], [-1.59, 6.114, 12.025], [1.592, 2.886, 12.02], [-1.589, 2.819, 12.378], [3.108, 5.356, 12.551], [0.09, 5.356, 12.55], [-0.144, 3.62, 13.536], [0.156, 8.82, 13.552], [1.6, 6.27, 13.733], [-1.588, 4.442, 14.773], [1.601, 4.488, 14.779], [-0.05, 1.953, 14.804], [0.061, 7.146, 14.804], [-1.588, 2.778, 16.047], [0.048, 0.179, 15.963], [-0.041, 5.372, 15.96], [1.597, 2.751, 15.9], [0.023, 3.634, 17.173], [-1.588, 6.23, 17.149], [1.6, 6.206, 17.175], [-0.01, 8.828, 17.174], [-0.002, 7.072, 18.337], [1.598, 4.486, 18.331], [-1.591, 4.49, 18.335], [0.009, 1.877, 18.337], [-1.589, 2.719, 19.53], [0.006, 0.18, 19.574], [0.006, 5.374, 19.574], [1.6, 2.72, 19.527], [-1.59, 6.207, 20.867], [0.004, 3.652, 20.777], [0.006, 8.846, 20.777], [1.598, 6.207, 20.873]]}, "structure_relaxed_in_r2scan": {"lattice_angstrom": [[3.188, 5.194, 0.0], [-3.188, 5.194, 0.0], [-1.592, -2.497, 36.408]], "species": ["N", "N", "N", "N", "Ti", "Ti", "N", "N", "N", "N", "Ti", "Ti", "Ga", "Ga", "N", "N", "N", "N", "Ga", "Ga", "Ga", "Ga", "N", "N", "N", "N", "Ga", "Ga", "Ga", "N", "Ga", "N", "Ga", "N", "Ga", "N", "Ga", "N", "Ga", "N", "Ga", "N", "Ga", "N", "Ga", "N", "Ga", "N", "Ga", "N", "Ga", "N", "Ga", "N", "Ga", "N", "Ga", "N", "Ga", "N", "Ga", "Ga", "N", "N", "N", "N", "Ga", "Ga", "Ga", "Ga", "N", "N", "N", "Ga", "N", "Ga", "Ga", "Ti", "N", "N", "N", "N", "Ti", "Ti", "Ti", "N", "N", "N", "N", "Ti", "Ti", "Ti", "Ti", "N", "N", "N", "N", "Ti", "Ti", "Ti", "Ti", "N", "N", "N", "N", "Ti", "Ti", "Ti", "Ti"], "cartesian_positions_angstrom": [[-0.0, 1.717, -14.652], [-0.0, 6.91, -14.648], [-1.583, 4.524, -14.546], [1.582, 4.524, -14.546], [0.0, 0.088, -13.248], [0.0, 5.293, -13.248], [-0.0, 3.567, -12.385], [-0.0, 8.759, -12.394], [1.597, 5.988, -12.005], [-1.596, 5.988, -12.005], [1.592, 2.721, -11.932], [-1.592, 2.721, -11.932], [-1.595, 5.24, -10.179], [1.595, 5.24, -10.179], [1.595, 3.263, -10.032], [-1.595, 3.263, -10.032], [-0.0, 5.845, -9.216], [-0.0, 0.652, -9.215], [-0.0, 7.801, -9.153], [0.0, 2.608, -9.153], [-0.0, 5.197, -7.374], [-0.0, 10.391, -7.373], [-0.0, 8.437, -7.321], [-0.0, 3.243, -7.321], [1.594, 5.837, -6.445], [-1.594, 5.837, -6.445], [1.594, 7.792, -6.422], [-1.594, 7.792, -6.422], [1.594, 5.196, -4.605], [1.594, 3.241, -4.586], [-1.594, 5.196, -4.605], [-1.594, 3.241, -4.586], [0.0, 2.599, -3.682], [0.0, 0.642, -3.682], [0.0, 7.792, -3.682], [0.0, 5.836, -3.682], [0.0, 0.002, -1.841], [0.0, 8.433, -1.841], [0.0, 5.196, -1.841], [0.0, 3.239, -1.841], [1.594, 2.599, -0.92], [-1.594, 5.836, -0.92], [-1.594, 2.599, -0.92], [1.594, 5.836, -0.92], [-1.594, 5.196, 0.92], [-1.594, 3.239, 0.92], [1.594, 5.196, 0.92], [1.594, 3.239, 0.92], [0.0, 7.792, 1.841], [0.0, 5.836, 1.841], [0.0, 2.599, 1.841], [0.0, 0.642, 1.841], [0.0, 5.196, 3.682], [0.0, 3.239, 3.682], [0.0, 0.002, 3.682], [0.0, 8.433, 3.682], [-1.594, 2.593, 4.594], [1.594, 5.832, 4.598], [1.594, 2.604, 4.61], [-1.594, 5.844, 4.581], [-1.594, 5.199, 6.4], [1.594, 5.19, 6.43], [-1.594, 3.242, 6.436], [1.594, 3.235, 6.478], [0.012, 0.642, 7.315], [-0.012, 5.836, 7.315], [-0.025, 2.593, 7.377], [0.026, 7.787, 7.377], [-0.036, 5.187, 9.134], [0.037, 10.381, 9.134], [-0.064, 3.234, 9.25], [0.065, 8.428, 9.25], [1.595, 5.806, 9.935], [-1.594, 7.794, 9.99], [-1.594, 5.863, 10.062], [1.595, 7.747, 10.372], [1.595, 4.803, 11.53], [-1.594, 6.116, 12.042], [1.594, 2.885, 11.995], [-1.593, 2.802, 12.346], [3.111, 5.356, 12.515], [0.079, 5.357, 12.515], [-0.159, 3.633, 13.527], [0.162, 8.828, 13.528], [1.595, 6.293, 13.719], [-1.593, 4.447, 14.743], [1.595, 4.488, 14.73], [-0.058, 1.955, 14.772], [0.061, 7.149, 14.773], [-1.593, 2.777, 16.046], [0.073, 0.174, 15.9], [-0.07, 5.368, 15.899], [1.596, 2.737, 15.814], [0.018, 3.648, 17.131], [-1.593, 6.252, 17.126], [1.595, 6.227, 17.142], [-0.015, 8.842, 17.131], [-0.031, 7.086, 18.303], [1.595, 4.514, 18.298], [-1.593, 4.516, 18.328], [0.033, 1.892, 18.303], [-1.593, 2.744, 19.492], [0.004, 0.199, 19.522], [-0.0, 5.393, 19.522], [1.595, 2.756, 19.5], [-1.592, 6.243, 20.779], [0.006, 3.718, 20.783], [-0.001, 8.912, 20.783], [1.596, 6.266, 20.804]]}}], "notes_on_the_results": {"known_limit": "This design's search didn't favour stoichiometric faces.", "notes": ["the chemical potentials given are in the middle of the range that the two crystals allow; the search could add or remove atoms at those, as if from a reservoir, and the interface energy includes what that gained; had the two crystals been their only source, with pure elements left over, the same cells would give about 2.3 J/m², or less if those elements reacted in turn"]}, "run_times": ["structure search with the learned potential PET-MAD (109 atoms): 370 s on 16 vCPUs (Intel Xeon).", "r²SCAN relaxation in our DFT code (109 atoms): 264 s on 16 vCPUs (AMD EPYC).", "r²SCAN single point in our DFT code (109 atoms): 529 s on 16 vCPUs (AMD EPYC)."]}